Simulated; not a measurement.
{"formula": "Ta2GeC", "space_group": "P6_3/mmc", "property": "Bader charges", "method": {"name": "r²SCAN, with Bader's analysis of the density", "program": "our DFT code", "known_error": "In our tests on over 100 crystals, our DFT code's and VASP's mean charges of an element differed by 0.01 e in the median, and by about 0.3 e at most, in perchlorates, where our DFT code's match a calculation with all the electrons."}, "notes": ["A Bader charge is not an oxidation state: in a salt it's usually smaller, and in an alloy it also counts how the atoms share the space.", "Our own script averages the atoms' charges, and gives any maximum of the density on a bond between two like atoms of a non-metal or metalloid to those atoms.", "Electrons between the atoms, as in an electride, count as an atom's unless the density has a maximum there.", "The values leave out spin–orbit coupling."], "values": {"mean_charges_e": {"Ta": 1.5, "Ge": -1.0, "C": -2.0}, "mean_basin_volumes_Å3": {"Ta": 12.9, "Ge": 19.3, "C": 11.5}}, "structure": {"cell": {"a": 3.257, "c": 12.316}, "sites": [["Ta", "4f", "1/3", "2/3", 0.5937], ["Ge", "2c", "1/3", "2/3", 0.25], ["C", "2a", 0, 0, 0]], "relaxed_in": "r²SCAN", "starting_structure": "a calculated one, made by putting other elements into a structure from the Materials Project or the Crystallography Open Database and relaxing it with the learned potential PET-OMat"}, "ground_state": {"method": "r²SCAN", "program": "our DFT code", "energy_above_hull_meV_per_atom": 1, "magnetic_order": "none"}, "run_times": {"this_property": ["Our DFT code, r²SCAN single point with Bader charges (8 atoms, 900 k-points): 25 s on 4 vCPUs (AMD EPYC)."]}}